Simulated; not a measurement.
{"material": "amorphous As₂₇Si₁₀Ge₉Se₅₄", "nominal_atomic_percent": {"As": 27.0, "Ge": 9.0, "Se": 54.0, "Si": 10.0}, "how_its_cells_were_made": "A learned potential (a NEP) cooled 6 melts of about 100 atoms (starting temperature 1200 K) at 0.7 K/ps, under 0.3 GPa, and another, PET-MAD, annealed them. VASP, in r²SCAN+rVV10 without spin, then relaxed each glass's atoms and volume at 0 K. The melts were cooled under a load, which was chosen to bring six trial glasses near their measured densities. So fast a quench leaves more disorder than a real glass has, and the composition may really crystallise or unmix.", "cell": "Number 5 of 6. One cell's values scatter about the glass's.", "atoms_in_the_cell": {"As": 26, "Ge": 9, "Se": 53, "Si": 10}, "structure": {"method": "A learned potential's quench, last relaxed in r²SCAN+rVV10 by our DFT code.", "cubic_cell_side_angstrom": 14.388, "positions_angstrom": {"As": [[7.26, 13.48, 13.64], [5.34, 14.36, 2.07], [14.29, 8.48, 7.31], [6.31, 9.93, 5.5], [12.61, 1.39, 7.68], [11.38, 0.71, 9.88], [3.19, 1.17, 2.61], [9.46, 11.58, 5.55], [10.07, 3.87, 3.87], [9.31, 6.91, 8.23], [11.18, 2.51, 13.44], [9.39, 1.26, 6.2], [4.4, 9.88, 7.09], [6.24, 1.18, 0.11], [1.15, 9.98, 8.82], [6.31, 10.17, 0.21], [5.88, 13.31, 5.63], [7.33, 11.72, 6.88], [9.96, 2.75, 9.71], [0.47, 12.89, 2.37], [12.02, 6.24, 6.45], [14.04, 8.05, 11.73], [5.02, 2.06, 9.85], [10.17, 4.6, 6.21], [8.46, 1.27, 1.28], [13.22, 10.77, 9.5]], "Ge": [[8.07, 1.61, 10.74], [2.93, 3.4, 7.73], [10.38, 13.47, 6.82], [12.92, 4.01, 0.07], [1.62, 6.13, 14.05], [12.29, 4.53, 2.99], [3.59, 4.26, 1.94], [2.12, 14.2, 7.39], [7.83, 0.12, 4.68]], "Se": [[14.36, 13.87, 10.4], [2.76, 9.0, 5.56], [1.37, 2.81, 9.46], [10.39, 12.46, 0.12], [4.88, 4.21, 8.74], [7.25, 1.99, 3.27], [9.93, 13.33, 9.15], [1.98, 6.02, 2.0], [2.44, 11.56, 12.14], [12.73, 13.62, 6.64], [10.88, 1.66, 4.34], [13.63, 5.89, 4.6], [3.36, 12.94, 8.96], [6.37, 2.95, 11.67], [5.71, 9.23, 11.03], [11.8, 9.45, 1.05], [10.95, 3.96, 11.54], [9.01, 0.08, 12.31], [9.06, 12.79, 3.56], [8.22, 9.53, 1.59], [3.75, 1.41, 6.71], [3.76, 12.81, 0.89], [8.55, 6.38, 6.01], [3.67, 5.8, 12.86], [2.24, 5.27, 6.45], [8.5, 9.17, 8.48], [3.75, 3.11, 3.96], [2.95, 0.66, 12.2], [7.65, 6.07, 9.79], [13.6, 2.82, 2.05], [2.85, 2.47, 0.59], [7.26, 6.68, 13.28], [0.71, 8.3, 13.91], [9.35, 3.36, 0.43], [1.46, 10.71, 2.8], [5.79, 12.67, 11.95], [4.61, 8.63, 0.86], [9.31, 9.69, 12.35], [1.68, 8.35, 10.44], [2.11, 12.98, 5.3], [0.16, 2.25, 5.45], [5.77, 5.07, 1.53], [13.67, 10.29, 5.79], [13.29, 4.87, 7.97], [14.2, 12.33, 0.11], [12.09, 5.98, 1.12], [12.58, 12.63, 3.19], [5.48, 11.61, 3.98], [12.33, 8.65, 8.71], [0.28, 4.49, 12.92], [6.85, 0.77, 8.88], [4.98, 7.64, 7.85], [13.25, 10.33, 11.82]], "Si": [[6.66, 8.07, 9.34], [0.19, 4.3, 6.14], [2.15, 13.4, 10.83], [3.85, 13.12, 13.05], [7.19, 8.91, 12.76], [5.25, 6.62, 14.33], [1.39, 10.8, 5.07], [0.35, 0.93, 8.64], [12.27, 11.71, 1.14], [9.84, 10.23, 0.16]]}}, "density": {"method": "The volume that VASP's r²SCAN+rVV10 gave after the learned potential's quench.", "known_error": "It was about 4% under the measured density in 32 chalcogenide glasses and films.", "g_per_cm3": 3.94}, "thermal_conductivity": {"method": "Calculated by the harmonic theory of Allen and Feldman, in r²SCAN+rVV10 without spin, by our plane-wave PAW DFT code. That relaxed the cell's atoms again at its volume, to 0.003 eV/Å, and found its force constants by perturbation theory, at 300 eV and Γ. They were interpolated to 4×4×4 wavevectors, with the long-ranged forces of the Born charges. A mode's diffusivity sums its couplings to the others by the heat flux, and we gave that sum's delta function a Gaussian's standard deviation of 0.45 meV, which is four spacings of the lower half of the modes. The modes have Bose–Einstein statistics, and the structure is frozen at every temperature. Anharmonicity, the long free paths of sound waves, any electrons' heat and a film's interfaces are left out.", "known_error": "It usually reads low, and it failed its check on changes. For about 35 chalcogenide glasses and films at room temperature, it gave a median of about 0.75 of the measured value, and 0.6 to 1.15 for eight in ten. Most bulk selenides read about 0.7, as did Ge₂Sb₂Te₅, the best-measured film, while one laboratory's films and two Te-rich glasses mostly read high. It followed the changes among bulk Ge–Ga–Se glasses, but among like tellurides it did worse than assuming none. Other temperatures are unchecked, and many such glasses soften or crystallise below 600 K.", "at_300_k_w_per_m_k": 0.133, "along_x_y_and_z_at_300_k_w_per_m_k": [0.166, 0.0962, 0.138], "by_temperature_w_per_m_k": {"100 K": 0.12, "150 K": 0.127, "200 K": 0.131, "250 K": 0.132, "300 K": 0.133, "400 K": 0.135, "500 K": 0.135, "600 K": 0.135}}, "dielectric_response": {"method": "Perturbation theory in r²SCAN+rVV10 by our DFT code, on one shifted k-point, with the ions' part from the harmonic modes at Γ. One soft mode can dominate that part in a cell.", "known_error": "These weren't checked against measurements, and defect levels in a quenched cell's gap can inflate them. In 99 chalcogenide cells the electronic constant was a median 6% above that of a method in VASP, and the static one 9%.", "electronic_dielectric_constant": 6.38, "static_dielectric_constant": 8.28, "mean_born_charges_e": {"As": 0.82, "Ge": 2.14, "Se": -1.2, "Si": 2.31}}, "run_times": ["r²SCAN+rVV10 relaxation, perturbation theory with a field and Allen–Feldman sums in our DFT code (98 atoms): 1,258 s on 16 vCPUs (AMD EPYC)."]}